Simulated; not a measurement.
{"series": "PtF6*, on the clean faces of conductors", "what_changes": "the face", "about": "These values are gathered from the members' own records, and the series may have further members that aren't given here. A pair of members is compared in the methods that have both. The methods disagree on it if two put it in opposite orders, each by more than any stated margin, and it's otherwise too close to tell if one is within that margin. Signs are counted likewise. A percentage is null where the mean size is within the margin. Agreement between methods doesn't show that they're right.", "quantities": [{"quantity": "the energy of PtF6(g) → PtF6*, in eV", "methods_and_checks": ["Plane-wave PAW DFT. rev-vdW-DF2 made the structures and vibrations, from starts that learned potentials proposed, and r²SCAN+rVV10, optB88-vdW and RPBE are single points on those structures. optB88-vdW is close kin to rev-vdW-DF2, so their agreement shows little, and RPBE has no dispersion, so it binds large fragments too weakly. A star marks what is adsorbed. Each fragment is alone in its cell on a clean face, where a film that grows is crowded and rough. Energies are electronic, with no zero-point energy unless they say so. Against 9 binding energies of H, O and small molecules on Ru, Rh and Ir, derived from measurements, the mean absolute error was 0.33 eV (29% of the mean size) in rev-vdW-DF2, 0.49 (43%) in r²SCAN+rVV10, 0.33 (29%) in optB88-vdW and 0.29 (25%) in RPBE. In rev-vdW-DF2, all of them were too strong. RPBE's error is mostly that of NH₃ and two alkanes, which it binds too weakly or not at all. In rev-vdW-DF2, 7 differences between them of over 0.2 eV (0.61 on average) were 25% off, and 100% had the right sign. So rev-vdW-DF2 missed our pass mark (0.2 eV and 25%, with differences under 50% off and 85% right in sign). Trends between faces are barely tested. No measured case had a halogen, a precursor or a large ligand, or was on Mo or a compound. In all 26 whole reactions that were checked against tabulated enthalpies (of metal halides, carbonyls and RuO₄), all four methods put the way from the gaseous precursor to the film too far uphill, by a mean 1.6 to 1.9 eV a molecule (47% to 57% of the mean size). Their spread doesn't show this error, and how it's shared among the steps is unknown."], "members": [{"member": "Pt(111)", "rev-vdW-DF2": -3.24, "r²SCAN+rVV10": -4.02, "optB88-vdW": -3.43, "RPBE": -2.19}, {"member": "PtSi(011)", "note": "In DFT 1 of its 4 starts didn't stay whole, and the lowest of those became Pt* + 6 F*, so this minimum may be a high and short-lived one, whose energy is no guide to how strongly the face binds it.", "rev-vdW-DF2": -6.41, "r²SCAN+rVV10": -7.24, "optB88-vdW": -6.62, "RPBE": -5.53}], "agreement": {"margin": 0.05, "all methods but RPBE": {"on_each_member's_sign": {"agree": 2, "disagree": 0}, "on_each_pair's_order": {"agree": 1, "disagree": 0}}, "all methods": {"on_each_member's_sign": {"agree": 2, "disagree": 0}, "on_each_pair's_order": {"agree": 1, "disagree": 0}}, "r²SCAN+rVV10 against rev-vdW-DF2": {"on_each_member's_sign": {"agree": 2, "disagree": 0}, "on_each_pair's_order": {"agree": 1, "disagree": 0}, "mean_difference": -0.805, "mean_absolute_difference_as_percent_of_the_mean_size": 16.7, "mean_absolute_difference_in_changes_between_members_as_percent_of_their_mean_size": 1.6}, "optB88-vdW against rev-vdW-DF2": {"on_each_member's_sign": {"agree": 2, "disagree": 0}, "on_each_pair's_order": {"agree": 1, "disagree": 0}, "mean_difference": -0.2, "mean_absolute_difference_as_percent_of_the_mean_size": 4.1, "mean_absolute_difference_in_changes_between_members_as_percent_of_their_mean_size": 0.6}, "RPBE against rev-vdW-DF2": {"on_each_member's_sign": {"agree": 2, "disagree": 0}, "on_each_pair's_order": {"agree": 1, "disagree": 0}, "mean_difference": 0.965, "mean_absolute_difference_as_percent_of_the_mean_size": 20.0, "mean_absolute_difference_in_changes_between_members_as_percent_of_their_mean_size": 5.4}}}]}